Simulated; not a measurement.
{"formula": "La2Pt8Ge", "space_group": "Amm2", "property": "orbital make-up of the electronic states", "method": {"name": "r²SCAN, with Löwdin's projections of the states", "program": "our DFT code", "known_error": "In our tests on 61 crystals, our DFT code and VASP agreed within 0.05 eV on a centre and 1 point on a share nine times in ten, but another choice of orbitals often changes a share by 10 to 60% of itself, and typically moves a centre by 0.1 eV, or by 0.3 for an early metal's d and 0.7 for a metal's p."}, "notes": ["Our DFT code projects the states on free atoms' orbitals, made orthogonal by Löwdin's method, and our own script averages over energy, so counts and shares are approximate.", "A shell's centre is the mean energy of the middle 80% of its filled states, over all its element's atoms, and its marks are the means around their 10% and 90% points. Its count includes its share of the bonds, so a formally empty shell has one too.", "Energies are from the Fermi level, and states are counted down to −12 eV, or −17 for La 5d, Ge 4s and Ge 4p. A shell may have gaps between its marks, so its centre is a mean and needn't be a level. Weight in a distant band can pull a mark far out, and the centre too.", "Densities of states are of both spins, and are converged to about 5%, except beside narrow peaks and in dips. Those at the Fermi level are averaged over about 0.1 eV, so beside a steep edge they take in its tail.", "The rest of the states lies in shells that aren't named, such as most elements' outer s, or in no orbital, as between the atoms. Most metals' empty p shells aren't projected on, so their neighbours' counts and shares take in part of that weight.", "The d shell of La is wide enough to take in part of the neighbours' states, so its weight in the filled states and at the Fermi level can be too high.", "The f shell of La is empty in the free atom, so its count is mixed in from other states, and its weight in the filled states and at the Fermi level depends much on the projection.", "These states are calculated without spin–orbit coupling, which would split Pt 5d."], "values": {"filled_shells": {"La 5d": {"electrons_per_atom": 2.0, "centre_eV": -3.31, "lower_mark_eV": -6.2, "upper_mark_eV": -0.9}, "La 4f": {"electrons_per_atom": 0.2, "centre_eV": -2.28, "lower_mark_eV": -5.0, "upper_mark_eV": -0.5}, "Pt 5d": {"electrons_per_atom": 9.0, "centre_eV": -3.35, "lower_mark_eV": -5.6, "upper_mark_eV": -1.3}, "Ge 4s": {"electrons_per_atom": 1.4, "centre_eV": -9.82, "lower_mark_eV": -10.9, "upper_mark_eV": -4.0}, "Ge 4p": {"electrons_per_atom": 2.8, "centre_eV": -4.28, "lower_mark_eV": -6.7, "upper_mark_eV": -1.0}}, "states_at_the_fermi_level_per_eV_per_atom": 0.44, "mean_states_per_eV_per_atom_in_ranges_from_the_fermi_level": {"−1.5 to 0 eV": 0.71, "−0.3 to 0 eV": 0.47, "0 to 0.3 eV": 0.41, "0 to 1.5 eV": 0.44}, "shares_at_the_fermi_level_percent": {"Pt 5d": 60, "La 5d": 12, "Ge 4p": 6, "La 4f": 2, "Ge 4s": 1, "the rest": 19}, "states_at_the_fermi_level_per_eV_per_atom_of_its_element": {"La 5d": 0.3, "La 4f": 0.046, "Pt 5d": 0.36, "Ge 4s": 0.044, "Ge 4p": 0.29}}, "structure": {"cell": {"a": 4.29, "b": 17.782, "c": 5.49}, "sites": [["La", "4d", 0, 0.1242, 0], ["Pt", "2a", 0, 0, 0.4908], ["Pt", "2b", 0.5, 0, 0.1536], ["Pt", "4d", 0, 0.202, 0.4955], ["Pt", "4e", 0.5, 0.1134, 0.4918], ["Pt", "4e", 0.5, 0.25, 0.2432], ["Ge", "2b", 0.5, 0, 0.729]], "relaxed_in": "r²SCAN", "starting_structure": "a calculated one from the Open Quantum Materials Database"}, "ground_state": {"method": "r²SCAN", "program": "our DFT code", "energy_above_hull_meV_per_atom": 0, "magnetic_order": "none"}, "notes_on_the_results": {"notes": ["Within 1.5 eV of the Fermi level the density of states, per eV and atom and averaged over about 0.1 eV, is highest (1.23) at the lower end of that range. Within 1.5 eV of the Fermi level it is lowest (0.35) at +0.70 eV."]}, "run_times": {"this_property": ["Our DFT code, r²SCAN single point with density of states (11 atoms, 392 k-points, 2,535-point k-mesh for the density of states): 89 s on 16 vCPUs (AMD EPYC)."]}}